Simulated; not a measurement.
{"step": "CH3C(C)CH2* → CH3C(C)CH* + H*", "face": "Ru(0001)", "about": "Part of a network of reactions for the thermal atomic layer deposition of Ru on itself. The slab was cut from the crystal at rev-vdW-DF2's lattice (a = 2.711, c = 4.276 Å), and is 6.4 Å thick, with its lowest 50% of atoms held. In rev-vdW-DF2's tests of this slab with Cl, CO and an adatom, a finer k-mesh than the energies' moved an energy of adsorption by up to 0.01 eV (0.5%), a wider cell (where the site was the same) by 0.01 eV (0.6%), and more held layers by 0.07 eV (3.3%), where the percentages are of those energies' mean size.", "method": "Plane-wave PAW DFT in our DFT code. rev-vdW-DF2 made the structures and vibrations, from starts that learned potentials proposed, and r²SCAN+rVV10, optB88-vdW and RPBE are single points on those structures. optB88-vdW is close kin to rev-vdW-DF2, so their agreement shows little, and RPBE has no dispersion, so it binds large fragments too weakly. A star marks what is adsorbed. Each fragment is alone in its cell on a clean face, where a film that grows is crowded and rough. Energies are electronic, with no zero-point energy unless they say so. The slab is Ru64, with its lowest 32 atoms held, in a cell of 1.02 nm² by 25 Å, with a dipole correction. Its k-mesh is 2×2 shifted for structures and 3×3 shifted for energies, which are extrapolated from a Gaussian smearing of 0.2 eV. Each energy had a search for lower electronic states. rev-vdW-DF2's also tested for a magnet, and the other methods have spin only where it found one. Wavenumbers are with the slab held still, so by the reduced mass the stretch of a bond to one of its atoms is too low, by up to about half where that atom is much the lighter. Reactants and products are each at their lowest found, and apart, from runs that aren't among those timed here. Atoms count as bonded within 1.22 times the sum of their covalent radii plus 0.1 Å, and hollows of different stacking aren't told apart.", "search": "The learned potential PET-MAD began 18 scans and 40 guesses with the bonds half made, and refined the lowest, which it also tried at 24 other places. Another learned potential climbed from 32 copies of the lowest tops. DFT tried 1 of the lowest paths, and a lower one may exist. Moves between sites and conformers are taken to be faster than the step. One calculator jumped between all these structures, which is the likely cause of any warning on its trajectory's energy.", "known_errors": ["Against 15 barriers of small molecules on Ru, Rh, Ir and NiAl, derived from measurements (three are those of functionals that match molecular beams, one of them RPBE), the mean absolute error was 0.41 eV (46% of the mean size) in rev-vdW-DF2, 0.50 (55%) in r²SCAN+rVV10, 0.35 (39%) in optB88-vdW and 0.16 (18%) in RPBE. On average rev-vdW-DF2 put the 7 from the gas 0.56 eV (77%) too low, the 5 splittings on the surface 0.29 eV (31%) too low and the 3 recombinations 0.28 eV (22%) too high. In rev-vdW-DF2, 29 differences between them of over 0.2 eV (0.87 on average) were 58% off, and 86% had the right sign. So rev-vdW-DF2 missed our pass mark (0.2 eV and 25%, with differences under 50% off and 85% right in sign). RPBE met it. Trends between faces are barely tested. No measured case had a halogen, a precursor or a large ligand, or was on Mo or a silicide.", "A random 162 steps were searched again on PET-MAD alone, about three times as hard and from another seed. In rev-vdW-DF2 its top was over 0.1 eV lower (about 14% of a typical barrier) in 24, and that much higher in 11. Only 10 of the lower ones were converged saddles that lead to the products, and those were at most 0.5 eV lower.", "As a test of the program alone, VASP made r²SCAN+rVV10 single points on the same structures for 1099 steps of smaller fragments without spin. Its barriers differed from our DFT code's by a mean 0.004 eV (0.6% of their mean size), and by at most 0.03."], "outcome": "The top is a saddle that was converged on DFT's forces, with a negative curvature along its mode. DFT relaxations from its two sides gave the structures before and after it. Those could stop at 0.05 eV/Å, so either may be a shelf and no true minimum.", "top_above_the_reactants_eV": {"rev-vdW-DF2": 0.34, "r²SCAN+rVV10": 0.34, "optB88-vdW": 0.38, "RPBE": 0.36, "range": "0.04 eV, 11% of their mean size (0.04 eV without RPBE)"}, "reaction_energy_eV": {"rev-vdW-DF2": -0.24, "r²SCAN+rVV10": -0.27, "optB88-vdW": -0.2, "RPBE": -0.22, "range": "0.07 eV, 30% of their mean size (0.07 eV without RPBE)", "signs": "agree"}, "rates": {"about": "By transition-state theory, at kT/h over the highest in free energy of the top and the two sides, with no tunnelling, diffusion or count of equivalent paths. Where two fragments meet, a constant is per site, and is to be multiplied by both coverages. The adsorbate's atoms vibrate harmonically on a rigid slab, with imaginary modes and those under 50 cm⁻¹ raised to that, which understates the entropy of what is loosely bound.", "°C": [200, 300, 400], "forward": {"rev-vdW-DF2_zero_point_change_to_the_top_eV": -0.13, "rev-vdW-DF2_prefactor_over_the_top_at_300_°C_per_s": "7.7e+12", "log10_rate_constant_per_s": {"rev-vdW-DF2": [10.6, 11.1, 11.4], "r²SCAN+rVV10": [10.6, 11.0, 11.4], "optB88-vdW": [10.1, 10.7, 11.1], "RPBE": [10.4, 10.9, 11.2], "range": [0.5, 0.4, 0.3], "range_without_RPBE": [0.5, 0.4, 0.3]}}, "backward": {"rev-vdW-DF2_zero_point_change_to_the_top_eV": -0.01, "rev-vdW-DF2_prefactor_over_the_top_at_300_°C_per_s": "8.7e+12", "log10_rate_constant_per_s": {"rev-vdW-DF2": [6.8, 7.9, 8.7], "r²SCAN+rVV10": [6.5, 7.6, 8.5], "optB88-vdW": [6.8, 7.9, 8.7], "RPBE": [6.9, 8.0, 8.7], "range": [0.4, 0.4, 0.2], "range_without_RPBE": [0.3, 0.3, 0.2]}}}, "in_rev-vdW-DF2": {"apart": {"CH3C(C)CH2*": "C to 3 Ru; C to 1 Ru; C to 2 Ru", "CH3C(C)CH*": "C to 3 Ru; C to 1 Ru; C to 2 Ru", "H*": "H to 3 Ru"}, "along_the_path": {"before": {"eV_against_the_top_on_the_structures_mesh": -0.33, "parting_C3–H4_Å": 1.14, "bonded": "C to 3 Ru; C to 1 Ru; C to 2 Ru"}, "top": {"eV_against_the_top_on_the_structures_mesh": 0.0, "parting_C3–H4_Å": 1.59, "bonded": "C to 3 Ru; C to 1 Ru; C to 2 Ru; H to 1 Ru"}, "after": {"eV_against_the_top_on_the_structures_mesh": -0.56, "parting_C3–H4_Å": 2.92, "bonded": "C to 3 Ru; C to 1 Ru; C to 2 Ru; H to 3 Ru"}}, "at_the_top": {"bonds_to_the_slab_Å": {"C1–Ru(s)": [1.99, 2.01, 2.1], "C2–Ru(s)": [2.2], "C3–Ru(s)": [2.1, 2.22], "H4–Ru(s)": [1.67]}, "own_bonds_Å": {"C1–C2": 1.44, "C2–C3": 1.45, "C3–H5": 1.1, "C2–C6": 1.5, "C6–H7": 1.1, "C6–H8": 1.1, "C6–H9": 1.1}, "bader_charge_e": -0.74, "bader_charges_e": {"C1": -0.52, "C2": -0.05, "C3": -0.29, "H4": -0.04, "H5": 0.05, "C6": 0.04, "H7": 0.02, "H8": 0.03, "H9": 0.02}, "work_function_eV": {"clean": 5.3, "with_it": 4.68}, "d_band_centre_of_the_bonded_atoms_when_clean_eV": -1.46, "largest_move_of_a_slab_atom_Å": 0.13, "wavenumbers_cm-1": "822i 117 156 173 243 311 366 396 453 539 581 627 850 886 971 1003 1095 1218 1293 1350 1419 1426 1801 2930 2931 2993 3025", "structure_Å": "C1 0.00 0.00 1.25; C2 0.26 1.11 2.13; C3 1.35 1.97 1.72; H4 2.76 1.24 1.75; H5 1.49 2.86 2.36; C6 -0.59 1.41 3.34; H7 -0.17 0.90 4.22; H8 -1.61 1.05 3.20; H9 -0.61 2.49 3.55; Ru(s) 1.38 -0.79 0.04; Ru(s) -0.09 1.73 0.05; Ru(s) -1.49 -0.74 0.10; Ru(s) 2.67 1.63 0.13"}}, "run_times": ["a search for a fragment's poses with the learned potential PET-MAD (73 atoms): 208 s on 16 vCPUs (AMD EPYC).", "a search for a step's saddles with the learned potential PET-MAD (73 atoms): 323 s on 16 vCPUs (AMD EPYC).", "rev-vdW-DF2 search for a saddle and its ends in our DFT code, with the learned potential PET-MAD choosing the steps (73 atoms): 294 s on 16 vCPUs (AMD EPYC).", "rev-vdW-DF2 relaxation of a slab in our DFT code (64 atoms): 29 s on 16 vCPUs (AMD EPYC).", "rev-vdW-DF2 single point on a slab in our DFT code, with a search for lower electronic states, 3 runs (64 to 73 atoms): 18 to 319 s each on 16 vCPUs (AMD EPYC).", "r²SCAN+rVV10 single point on a slab in our DFT code, with a search for lower electronic states, 2 runs (64 to 73 atoms): 115 to 118 s each on 16 vCPUs (AMD EPYC).", "optB88-vdW single point on a slab in our DFT code, with a search for lower electronic states, 2 runs (64 to 73 atoms): 35 to 55 s each on 16 vCPUs (AMD EPYC).", "RPBE single point on a slab in our DFT code, with a search for lower electronic states, 2 runs (64 to 73 atoms): 31 to 36 s each on 16 vCPUs (AMD EPYC).", "searches for saddles and their ends with a learned potential, and not DFT (73 atoms): 10 s on one shared H100.", "rev-vdW-DF2 force constants of an adsorbate by finite differences in our DFT code, 2 runs (73 atoms): 343 to 458 s each on 16 vCPUs (AMD EPYC)."]}